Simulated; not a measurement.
{"formula": "NaLiTl2Cl4", "space_group": "Imma", "property": "relaxed structure and formation energy", "method": {"name": "r²SCAN+rVV10", "program": "our DFT code"}, "notes": ["A learned potential took the relaxation's first steps, and DFT finished it. No distortion of lower symmetry was looked for, except any that an order of spins or orbitals brings, so the crystal may be unstable against one.", "The values with spin–orbit coupling rest on a further run, with no atom moved. All the others leave it out. In our tests on six compounds, our DFT code and VASP differed by 0.01 eV per atom on average in the coupling's effect on the formation energy.", "The hull is built from a list of measured and predicted phases of these elements, in the same method. Most of those were relaxed by a learned potential and then loosely by DFT, which in a few left the potential's cell as it was.", "Without spin–orbit coupling, which lowers free atoms of Tl, Pb, Bi and Po, the cohesive energy is too high.", "A label such as Tl1 counts that element's sites, in the structure's order.", "The formation energy is relative to bcc Na, bcc Li, hcp Tl and Cl₂ molecules.", "Our list of phases has no other structure of this formula, so none was compared.", "Without spin–orbit coupling, the gap in r²SCAN+rVV10 of a halide of Tl or Pb is typically about 10% too narrow.", "With spin–orbit coupling a gap in r²SCAN+rVV10 is usually too narrow, so it needn't be nearer the real one than the gap without."], "values": {"formation_energy_eV_per_atom": -1.607, "energy_above_hull_meV_per_atom": 69, "cohesive_energy_eV_per_atom": 3.2, "band_gap_eV": 2.75, "gap_is_direct": false, "least_direct_gap_eV": 3.51, "density_g_per_cm3": 4.75, "volume_Å3_per_atom": 25.34, "magnetic_order": "none", "formation_energy_with_spin_orbit_eV_per_atom": -1.563, "band_gap_with_spin_orbit_eV": 2.61, "least_direct_gap_with_spin_orbit_eV": 3.35, "dimensions_of_bonding": 3, "is_polar": false, "nearest_neighbours_Å": {"Li–Cl": 2.69, "Na–Cl": 2.8, "Tl–Cl": 3.1}, "neighbours": {"Na": "6 Cl at 2.80 Å [NaCl₆ octahedron, angles 80 to 100°]", "Li": "6 Cl (2 at 2.69 and 4 at 2.73 Å) [LiCl₆ octahedron, angles 82 to 98°]", "Tl1": "6 Cl (2 at 3.10 and 4 at 3.11 Å) [TlCl₆ octahedron, angles 81 to 99°]", "Tl2": "6 Cl (4 at 3.17 and 2 at 3.19 Å) [TlCl₆ octahedron, angles 81 to 99°]", "Cl1": "2 Li at 2.73 Å, 1 Na at 2.80 Å and 3 Tl (1 at 3.10 and 2 at 3.17 Å)", "Cl2": "1 Li at 2.69 Å, 2 Na at 2.80 Å and 3 Tl (2 at 3.11 and 1 at 3.19 Å)"}, "lowest_mixture_of_other_formulas": [{"formula": "TlCl", "space_group": "Pm-3m", "share_of_atoms": 0.5, "formation_energy_eV_per_atom": -1.214, "structure_is_from": "the Materials Project"}, {"formula": "LiCl", "space_group": "Fm-3m", "share_of_atoms": 0.25, "formation_energy_eV_per_atom": -2.126, "structure_is_from": "the Materials Project"}, {"formula": "NaCl", "space_group": "Fm-3m", "share_of_atoms": 0.25, "formation_energy_eV_per_atom": -2.147, "structure_is_from": "the Materials Project"}], "energy_above_that_mixture_meV_per_atom": 69}, "structure": {"cell": {"a": 8.243, "b": 8.385, "c": 11.733}, "sites": [["Na", "4a", 0, 0, 0], ["Li", "4c", 0.25, 0.25, 0.25], ["Tl", "4b", 0, 0, 0.5], ["Tl", "4d", 0.25, 0.25, 0.75], ["Cl", "8h", 0, 0.0373, 0.2375], ["Cl", "8i", 0.2233, 0.25, 0.0215]], "relaxed_in": "r²SCAN+rVV10", "before_relaxation": {"source": "a calculated one from the Alexandria database", "space_group": "Imma", "cell": {"a": 8.44, "b": 8.532, "c": 11.949}, "sites": [["Na", "4a", 0, 0, 0], ["Li", "4c", 0.25, 0.25, 0.25], ["Tl", "4b", 0, 0, 0.5], ["Tl", "4d", 0.25, 0.25, 0.75], ["Cl", "8h", 0, 0.0355, 0.2381], ["Cl", "8i", 0.225, 0.25, 0.022]]}}, "notes_on_the_results": {"notes": ["Through its 6 Cl, Na shares edges with 2 Na, 4 Li and 6 Tl, and corners with 6 Tl. Through its 6 Cl, Li shares edges with 4 Na, 2 Li and 6 Tl, and corners with 6 Tl. Through its 6 Cl, Tl1 shares edges with 2 Na, 4 Li and 6 Tl, and corners with 6 Na. Through its 6 Cl, Tl2 shares edges with 4 Na, 2 Li and 6 Tl, and corners with 6 Li.", "No moments survive from a start with parallel spins.", "The band gap is indirect, from a point near k = (0.6, 0, 0.2) to Γ. The least direct gap lies at a point near k = (0, 0.17, 0.33). Here k is in the reciprocal axes of the conventional cell."], "on_the_method": {"known_error": "On compounds with a large volume per atom in our tests, it missed measured formation enthalpies by 0.06 eV per atom and volumes by 1.7% on average. Its competing phases and elements may have used any of our builds. Put on one zero, their energies agreed within 0.13 meV per atom in nine of ten, but about one magnetic run in fifty ended in another state."}}, "run_times": {"relaxation_and_ground_state": ["The learned potential PET-MAD, first guess at the structure, which DFT may not use (16 atoms): 11 s on 4 vCPUs (AMD EPYC).", "Our DFT code, r²SCAN+rVV10 single point, 2 runs (16 atoms): 10 s (16 k-points) and 15 s (3×3×3 k-mesh, spin-polarised) on 4 vCPUs (Intel Xeon).", "Our DFT code, r²SCAN+rVV10 relaxation, 2 runs (16 atoms): 8 s (5×5×5 k-mesh, 2 steps) and 38 s (3×3×3 k-mesh, 7 steps) on 16 vCPUs (Intel Xeon).", "Our DFT code, r²SCAN+rVV10 single point with band energies, 2 runs (16 atoms, 3×3×3 k-mesh): 5 s (bands at 55 k-points) and 6 s (bands at 38 k-points) on 16 vCPUs.", "Our DFT code, r²SCAN+rVV10 single point with band energies (16 atoms, 3×3×3 k-mesh, bands at 11 k-points): 11 s on 4 vCPUs (Intel Xeon).", "Our DFT code, r²SCAN+rVV10+SOC single point with band energies, 2 runs (16 atoms, 16 k-points): 14 s (bands at 12 k-points) and 21 s (with a search for the band edges over many further k-points) on 16 vCPUs (Intel Xeon).", "Together these used 28 vCPU-minutes."]}}